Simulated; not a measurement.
{"formula": "Hf2Pd2InBi", "space_group": "I-42d", "property": "orbital make-up of the electronic states", "method": {"name": "r²SCAN, with Löwdin's projections of the states", "program": "our DFT code", "known_error": "In our tests on 61 crystals, our DFT code and VASP agreed within 0.05 eV on a centre and 1 point on a share nine times in ten, but another choice of orbitals often changes a share by 10 to 60% of itself, and typically moves a centre by 0.1 eV, or by 0.3 for an early metal's d and 0.7 for a metal's p."}, "notes": ["Our DFT code projects the states on free atoms' orbitals, made orthogonal by Löwdin's method, and our own script averages over energy, so counts and shares are approximate.", "A shell's centre is the mean energy of the middle 80% of its filled states, over all its element's atoms, and its marks are the means around their 10% and 90% points. Its count includes its share of the bonds, so a formally empty shell has one too.", "Energies are from the valence-band top, and states are counted down to −12 eV, or −17 for Hf 5d, In 5s, In 5p, Bi 6s and Bi 6p. A shell may have gaps between its marks, so its centre is a mean and needn't be a level. Weight in a distant band can pull a mark far out, and the centre too.", "The shares of the highest filled and the lowest empty state are means over any states that are degenerate with them. Those within 0.3 eV can differ, since a flatter band nearby can outweigh that state.", "The rest of the states lies in shells that aren't named, such as most elements' outer s, or in no orbital, as between the atoms. Most metals' empty p shells aren't projected on, so their neighbours' counts and shares take in part of that weight.", "These states are calculated without spin–orbit coupling, which would split Bi 6p, Hf 5d and In 5p.", "The remaining notes are on the crystal's structure and ground state.", "Without spin–orbit coupling, the gap in r²SCAN of a compound of Pb, Bi or Po can be far wider than the real one, as it is in PbTe and Bi₂Te₃."], "values": {"filled_shells": {"Hf 5d": {"electrons_per_atom": 2.8, "centre_eV": -2.33, "lower_mark_eV": -5.8, "upper_mark_eV": -0.5}, "Pd 4d": {"electrons_per_atom": 9.1, "centre_eV": -4.11, "lower_mark_eV": -5.2, "upper_mark_eV": -3.0}, "In 5s": {"electrons_per_atom": 1.1, "centre_eV": -5.97, "lower_mark_eV": -7.4, "upper_mark_eV": -2.4}, "In 5p": {"electrons_per_atom": 2.6, "centre_eV": -2.23, "lower_mark_eV": -5.1, "upper_mark_eV": -0.6}, "Bi 6s": {"electrons_per_atom": 1.6, "centre_eV": -11.83, "lower_mark_eV": -12.2, "upper_mark_eV": -7.0}, "Bi 6p": {"electrons_per_atom": 3.6, "centre_eV": -3.52, "lower_mark_eV": -5.6, "upper_mark_eV": -1.1}}, "shares_within_0.3_eV_of_the_valence_band_top_percent": {"Hf 5d": 77, "In 5p": 11, "Bi 6p": 4, "Pd 4d": 2, "the rest": 5}, "shares_within_0.3_eV_of_the_conduction_band_bottom_percent": {"Hf 5d": 59, "Pd 4d": 18, "In 5p": 12, "Bi 6p": 6, "Bi 6s": 1, "the rest": 4}, "shares_of_the_highest_filled_state_percent": {"Hf 5d": 88, "In 5p": 3, "Bi 6p": 2, "Pd 4d": 1, "the rest": 5}, "shares_of_the_lowest_empty_state_percent": {"Hf 5d": 58, "Pd 4d": 20, "In 5p": 12, "Bi 6p": 6, "the rest": 3}}, "structure": {"cell": {"a": 6.383, "c": 12.807}, "sites": [["Hf", "8c", 0, 0, 0.2441], ["Pd", "8d", 0.2478, 0.25, 0.125], ["In", "4a", 0, 0, 0], ["Bi", "4b", 0, 0, 0.5]], "relaxed_in": "r²SCAN", "starting_structure": "a calculated one from the Open Quantum Materials Database"}, "ground_state": {"method": "r²SCAN", "program": "our DFT code", "energy_above_hull_meV_per_atom": 0, "magnetic_order": "none"}, "run_times": {"this_property": ["Our DFT code, r²SCAN single point with density of states (12 atoms, 5×5×5 k-mesh, 10×10×10 k-mesh for the density of states): 58 s on 16 vCPUs (AMD EPYC)."]}}